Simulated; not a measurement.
{"formula": "Sr3V2S8", "space_group": "R-3m", "property": "band gap", "method": {"name": "HSE06, without phonons or spin–orbit coupling, but for the values that name the coupling", "program": "dft", "known_error": "We have no test on such crystals, and in our tests on other compounds of early transition metals HSE06 was usually wider than the measured gap, mostly an edge of absorption, by 0.4 to 1.0 eV."}, "notes": ["HSE06's band edges were sought on its k-mesh, at points where the ground state's bands lie at or near their edges, and where its own levels pointed to a narrower gap. So a place that symmetry doesn't fix is usually taken from those bands, and is only rough.", "Coordinates of k are in the reciprocal axes of the conventional cell."], "values": {"band_gap_eV": 1.84, "gap_type": "indirect", "valence_top_at": "Γ", "conduction_bottom_at": "zone-boundary point k = (0.5, 0, 0.5)", "least_direct_gap_eV": 2.1, "least_direct_gap_at": "near k = (0.02, 0, 0.78)", "band_gap_with_spin_orbit_eV": 1.84}, "structure": {"cell": {"a": 6.613, "c": 25.103}, "sites": [["Sr", "3a", 0, 0, 0], ["Sr", "6c", 0, 0, 0.2068], ["V", "6c", 0, 0, 0.4062], ["S", "6c", 0, 0, 0.3218], ["S", "18h", 0.1597, 0.8403, 0.1039]], "relaxed_in": "r²SCAN", "starting_structure": "a calculated one from the Open Quantum Materials Database"}, "ground_state": {"method": "r²SCAN", "program": "dft", "energy_above_hull_meV_per_atom": 51, "band_gap_eV": 1.22, "magnetic_order": "none"}, "notes_on_the_results": {"notes": ["Spin–orbit coupling doesn't change the gap in r²SCAN on this structure, and so is taken not to change HSE06's."]}, "run_times": {"this_property": ["HSE06 single point with band energies (13 atoms, 4×4×4 k-mesh, bands at 2 k-points): 25 s on 16 vCPUs (AMD EPYC).", "r²SCAN+SOC single point with band energies (13 atoms, 36 k-points, with a search for the band edges over many further k-points): 11 s on 16 vCPUs (AMD EPYC).", "Together these used 9.6 vCPU-minutes.", "Of these, the runs added for a study of the band edges with spin–orbit coupling (methods run: r²SCAN+SOC) used 2.9 vCPU-minutes.", "A calculation may also rest on runs that weren't added for it."]}}